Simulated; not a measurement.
{"formula": "MgCuAs", "space_group": "P6_3mc", "property": "refractive index and optical absorption", "method": {"name": "r²SCAN by independent particles, moved to HSE06's gap, without excitons, local fields, phonons or spin–orbit coupling", "program": "dft"}, "notes": ["Optical spectrum by independent particles, in the DFT code with r²SCAN, without excitons, local fields, phonons or spin–orbit coupling. Every transition is moved up by 0.23 eV, which makes the least direct gap 0.32 eV, as in HSE06. That is also its band gap."], "caution": "Some of these results are doubtful; see the notes after them.", "structure": {"cell": {"a": 4.098, "c": 6.738}, "sites": [["Mg", "2a", 0, 0, 0], ["Cu", "2b", "1/3", "2/3", 0.1827], ["As", "2b", "1/3", "2/3", 0.7963]], "relaxed_in": "r²SCAN", "starting_structure": "a calculated one from the Alexandria database"}, "values": {"refractive_index_at_589_nm": null, "onset_of_direct_absorption_at_1_per_μm_eV": null}, "ground_state": {"method": "r²SCAN", "program": "dft", "energy_above_hull_meV_per_atom": 45, "magnetic_order": "none"}, "notes_on_the_results": {"notes": ["The unshifted direct gap is under 0.15 eV. The dipoles grow as one over that gap, and a shift doesn't shrink them, so the absorption near the edge can be far too high. So none of the figures in these notes is given as a value.", "The transition across r²SCAN's least direct gap, at Γ, is allowed: its Kane energy 2|p|²/m is 3.05 eV, as a mean over polarisations (4.6 across c and 0.00 along c). That is summed over the 2 transitions within about 0.03 eV of the lowest. Another strong one lies only 0.07 eV higher, and isn't counted.", "Averaged over polarisations, absorption reaches 1 per μm (10⁴ cm⁻¹) at 0.38 eV, which is 0.06 eV above the band gap of 0.32 eV, and 10 per μm at 1.97 eV. At 589 nm (2.10 eV) it is 15 per μm.", "The polarisations' onsets lie close together: their spread, from where one reaches 1 per μm to where all do, is 0.01 eV.", "Up to 7 eV, the mean ε₂, smoothed by 0.1 eV, has peaks of 27 at 3.3 eV and 22 at 4.2 eV.", "With the ions held, the mean permittivity is 16.63 in the static limit, for a long-wave index of 4.08 and a birefringence of 0.221. At 589 nm the mean refractive index is 4.65 (4.48 across c and 5.00 along c), with a birefringence of 0.521. That photon's energy lies above the direct gap, so the index there is the real part of a complex one, and can change fast with the wavelength. The mean index rises by 0.2837 from 656 to 486 nm, for an Abbe number of 12.9, which doesn't count, since the crystal absorbs at or near those wavelengths.", "Sunlight (AM1.5G) offers 68.7 mA/cm² above the band gap of 0.32 eV, of which a film 500 nm thick on a mirror, with no reflection at its front, absorbs 65.7. With only the radiative loss of a perfect absorber with that gap, the film's efficiency would be 5.6%.", "The shift exceeds the gap that it corrects, so the strength of the absorption near the edge is uncertain.", "The remaining notes are on the crystal's structure and ground state.", "Another structure of this formula, in space group Pnma, lies 30 meV per atom below the crystal.", "In r²SCAN, a gap as narrow as this crystal's is often half the real one, or less."], "on_the_method": {"known_error": "Our tests don't cover a spectrum that fails its checks."}}, "run_times": {"this_property": ["HSE06 single point with band energies, 3 runs (6 atoms, 196 k-points): from 20 s (bands at 2 k-points) to 24 s (bands at 3 k-points) on 16 vCPUs (AMD EPYC), summing to 67 s.", "r²SCAN single point with independent-particle optics (6 atoms, 847 k-points, 65 bands, k·p interpolation between the k-points): 78 s on 4 vCPUs (Intel Xeon).", "r²SCAN single point with independent-particle optics (6 atoms, 847 k-points, 1 k-point for the optics, 8 empty bands): 42 s on 4 vCPUs (Intel Xeon).", "Together these used 26 vCPU-minutes."]}}